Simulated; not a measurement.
{"formula": "Ba2Ga3Al", "space_group": "Cm", "property": "electric field gradients and quadrupole couplings", "method": {"name": "r²SCAN", "program": "dft", "known_error": "In our tests on 74 crystals, 83 quadrupole couplings of various elements lay typically 10% from the measured ones, and within 25% four times in five, though small ones can be far off."}, "notes": ["The gradients are for atoms at rest. Vzz is the tensor's principal value of largest size. A coupling is the size of eQVzz/h, for the isotope's tabulated quadrupole moment Q (Stone, IAEA, INDC(NDS)-0833, 2021). A site's number counts its element's sites in the structure's order."], "caution": "Some of these results are doubtful; see the notes after them.", "structure": {"cell": {"a": 11.266, "b": 4.903, "c": 7.745, "beta": 133.07}, "sites": [["Ba", "2a", 0, 0, 0], ["Ba", "2a", 0.4975, 0, 0.3744], ["Ga", "2a", 0.1706, 0, 0.7666], ["Ga", "2a", 0.6697, 0, 0.9513], ["Ga", "2a", 0.8255, 0, 0.4245], ["Al", "2a", 0.3278, 0, 0.6089]], "relaxed_in": "r²SCAN", "starting_structure": "a calculated one from the Materials Project"}, "values": {"sites": {"Ba1": {"Vzz_1e21_V_per_m2": 8.97, "asymmetry": 0.55, "isotope": "137Ba", "quadrupole_coupling_size_MHz": 51.2, "highest_NQR_line_MHz": 26.9}, "Ba2": {"Vzz_1e21_V_per_m2": 9.45, "asymmetry": 0.55, "isotope": "137Ba", "quadrupole_coupling_size_MHz": 53.9, "highest_NQR_line_MHz": 28.3}, "Ga1": {"Vzz_1e21_V_per_m2": 1.87, "asymmetry": 0.81, "isotope": "69Ga", "quadrupole_coupling_size_MHz": 7.73, "highest_NQR_line_MHz": 4.27}, "Ga2": {"Vzz_1e21_V_per_m2": -2.4, "asymmetry": 0.52, "isotope": "69Ga", "quadrupole_coupling_size_MHz": 9.93, "highest_NQR_line_MHz": 5.18}, "Ga3": {"Vzz_1e21_V_per_m2": 1.18, "asymmetry": 0.15, "isotope": "69Ga", "quadrupole_coupling_size_MHz": 4.86, "highest_NQR_line_MHz": 2.44}, "Al": {"Vzz_1e21_V_per_m2": 0.43, "asymmetry": 0.8, "Vzz_axis": "along b", "isotope": "27Al", "quadrupole_coupling_size_MHz": 1.54, "highest_NQR_line_MHz": 0.42}}}, "ground_state": {"method": "r²SCAN", "program": "dft", "energy_above_hull_meV_per_atom": 39, "magnetic_order": "none"}, "notes_on_the_results": {"notes": ["By Löwdin's projections, Al's p orbital along the axis of Vzz holds 0.66 electrons, and the two across it 0.69 each on average. These counts move charge from anions to cations, so they compare only between sites with like neighbours, and to about 0.03 electron. In our tests an imbalance of under 0.2 electron followed the gradient poorly.", "At Ba1, Ba2, Ga1, Ga2 and Ga3, a coarser mesh of k-points may change the gradient by up to a quarter, or by 0.04 × 10²¹ V/m² where it is small.", "Where the asymmetry is near 1, Vzz's sign and axis say little."]}, "run_times": {"this_property": ["r²SCAN single point with electric field gradients, 2 runs (6 atoms): 18 s (1,215 k-points) and 29 s (2,592 k-points) on 16 vCPUs (AMD EPYC).", "r²SCAN single point (6 atoms, 576 k-points): 33 s on 4 vCPUs (AMD EPYC).", "Together these used 15 vCPU-minutes."]}}